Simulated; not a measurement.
{"material": "amorphous SiO₂/largely crystalline HfO₂ with an oxide layer of 50% Ca and 50% Ga", "family": "dipole layers between amorphous silica and largely crystalline hafnia", "design": {"dopant": "Ca", "codopant": "Ga", "share": 50}, "added_cations_1e14_per_cm2": {"Ca": 3.63, "Ga": 3.63}, "method": "Learned potentials made this structure. NEP89 quenched the two films, and PET-MAD relaxed them, and then, with every mass set to 25 u, melted the middle of the stack at 5000 K, held it at 3200 K for 4.5 ps, cooled it to 1400 K in 9 ps and then to 100 K, and relaxed it. r²SCAN at 500 eV (PAW, Γ point, dipole correction) then relaxed it for up to 12 steps, towards 0.12 eV/Å. Atoms tagged 0 stayed where the potentials put them, and those tagged 2 moved as one body. The undoped stacks' and crystalline oxides' values were calculated beforehand in the DFT code, with the same PAW files. A threshold shift is the vacuum step of a blank, which is the same stack with a layer of HfO₂, less this stack's.", "check_against_measurements": "This method missed its check: for six elements, differences between mean shifts were 0.32 V off, where 0.25 was allowed and predicting no change gives 0.44. That supports a large change's direction, and not its size. The other quantities are unchecked. No measured shift was compared for Ca. No measured shift was compared for Ga.", "limits": "There is no silicon channel, gate metal or fixed charge, and the layer was put at the interface by hand. The potentials have no explicit long-range electrostatics. PET-MAD's energies favour large dipoles more than r²SCAN's do, so it probably exaggerates differences between layers. The slab's free faces can set its gap. The melt's height is fixed by an assumed volume for each oxide, which the added thickness mostly repeats.", "note": "This is one small glass. Its step scatters from glass to glass by 0.6 to 1.2 V, depending on the layer, so only the mean of many is a prediction. A state's shares are as the DFT code divides it among the atoms, and another division would give other shares.", "zero_of_the_shifts": "The blank only adds HfO₂ to HfO₂, which should shift nothing, yet its vacuum step lies 0.26 ± 0.05 V from that of the stack with no layer, for an unknown cause. So the zero of these shifts is unsure by about that much, and those from the blank were mostly more negative than the measured ones.", "threshold_shift_of_all_cells_V": {"mean": -0.454, "standard_error": 0.081, "cells": 127, "mean_from_the_stack_with_no_layer": -0.193}, "r2SCAN": {"vacuum_step_hafnia_less_silica_eV": -1.978, "slab_gap_eV": 3.835, "highest_filled_state_shares": {"O": 0.96, "Si": 0.04, "Hf": 0.0, "Ca": 0.0, "Ga": 0.0}, "lowest_empty_state_shares": {"O": 0.53, "Si": 0.03, "Hf": 0.29, "Ca": 0.08, "Ga": 0.08}, "threshold_shift_V": 0.609, "largest_force_left_eV_per_angstrom": 0.073, "dopants": {"Ca": {"effective_coordination_number": 4.46, "oxygen_bond_angstrom": 2.342, "share_of_its_oxygens_on_Si": 0.31, "share_of_its_oxygens_on_Hf": 0.56}, "Ga": {"effective_coordination_number": 3.93, "oxygen_bond_angstrom": 1.851, "share_of_its_oxygens_on_Si": 0.38, "share_of_its_oxygens_on_Hf": 0.54}}, "Si_O_Si_bridges": 45, "oxygens_on_one_Si": 7, "O_O_bonds": 0}, "structure_from_the_learned_potentials": {"cell_angstrom": [10.5, 10.5, 29.0], "elements": "O O Si O O O O Si Si O O Si O O O Si O O Si Si Si O O Si O O O Si O O Si Si O O O O O Si Si O O O Si Si O O Si O O Si O O O O O O O O O Si O Si Si O O O O Si Si O O Si Hf O O O Hf Hf O O O Hf O Hf O Hf Hf O O Hf Hf O O O O Hf O O O O Hf Hf O Hf Hf O O O O O O O O O Hf Hf Hf Hf O O O O O Hf O O Hf O O O O Hf O O O Hf Hf O O O Hf O O O O O Ca O Ga Ca O Ga Ga O O O Ga Ca O O Ca O", "tags": "100010111010110001101101111100110011101101010001000101011110010100001000112212121111212222222122211212122112112211121222122111111112122211221221111111111111111111", "positions_angstrom": [[9.773, 2.658, 11.034], [0.514, 7.755, 8.26], [7.578, 5.099, 6.299], [5.448, 2.96, 7.653], [0.04, 0.108, 11.556], [6.96, 9.418, 6.082], [9.554, 9.621, 13.754], [8.627, 3.486, 11.795], [2.525, 0.611, 9.682], [1.35, 4.02, 5.715], [1.706, 9.465, 13.22], [0.034, 3.964, 6.699], [1.138, 1.401, 9.8], [4.302, 9.69, 13.346], [3.249, 5.728, 5.945], [6.077, 6.374, 8.553], [7.47, 6.648, 5.725], [9.745, 6.238, 9.865], [9.976, 1.14, 10.399], [3.808, 7.034, 6.709], [5.781, 3.164, 10.999], [7.32, 3.65, 10.843], [5.039, 7.69, 5.88], [6.617, 7.585, 11.263], [0.574, 6.793, 12.045], [6.384, 9.17, 10.775], [5.826, 1.505, 10.848], [4.68, 5.509, 12.798], [6.71, 7.757, 7.986], [0.316, 5.029, 7.89], [6.805, 0.277, 10.147], [3.073, 9.53, 12.301], [4.504, 6.445, 8.083], [2.979, 3.756, 7.786], [8.181, 2.884, 13.252], [3.062, 0.181, 11.179], [9.219, 4.981, 12.143], [4.164, 3.02, 8.61], [9.508, 6.405, 11.439], [5.093, 9.155, 16.064], [4.05, 3.232, 5.462], [1.889, 6.163, 9.857], [5.555, 2.891, 6.047], [0.336, 10.338, 13.079], [9.461, 0.794, 8.893], [3.743, 1.508, 9.018], [9.966, 0.881, 7.363], [8.213, 0.593, 10.862], [0.534, 10.145, 7.051], [2.902, 4.169, 6.195], [2.411, 9.718, 8.79], [6.289, 6.465, 10.125], [6.595, 4.036, 5.535], [5.231, 4.025, 12.316], [0.008, 2.388, 7.087], [5.61, 6.859, 12.418], [8.013, 7.276, 17.73], [3.053, 5.706, 12.262], [2.938, 8.113, 11.466], [0.559, 6.25, 8.901], [9.084, 4.483, 6.133], [1.38, 0.886, 15.485], [1.488, 8.949, 7.705], [4.721, 3.776, 9.922], [8.576, 0.774, 6.553], [6.12, 1.372, 5.872], [6.996, 5.216, 7.834], [7.029, 0.372, 6.808], [2.136, 6.726, 11.354], [2.605, 8.134, 6.819], [6.599, 0.377, 8.432], [6.583, 7.89, 6.361], [1.582, 2.165, 18.374], [2.839, 8.967, 19.892], [6.475, 5.483, 23.53], [1.556, 0.235, 21.724], [4.37, 3.712, 19.293], [2.667, 8.982, 22.006], [10.254, 1.63, 18.944], [9.333, 3.733, 21.525], [0.788, 3.909, 19.109], [1.628, 5.522, 18.057], [9.978, 5.532, 17.855], [9.309, 3.615, 19.391], [4.033, 1.985, 23.494], [1.596, 8.965, 18.205], [0.08, 0.232, 23.111], [4.086, 0.236, 21.53], [9.281, 1.985, 23.485], [2.67, 1.985, 22.015], [7.917, 5.482, 22.002], [9.28, 5.488, 23.481], [6.476, 8.978, 23.53], [10.166, 9.342, 18.599], [1.224, 1.983, 23.538], [5.331, 0.229, 23.115], [4.083, 3.732, 21.531], [7.331, 0.27, 17.992], [5.652, 1.403, 15.519], [6.802, 3.73, 21.723], [4.324, 7.199, 19.29], [5.33, 7.23, 23.108], [8.22, 7.384, 11.7], [5.331, 3.731, 23.116], [7.919, 1.982, 22.008], [5.521, 5.415, 19.504], [2.952, 2.035, 19.953], [1.553, 3.733, 21.725], [2.988, 5.542, 19.725], [5.294, 9.105, 19.023], [9.33, 7.232, 21.519], [6.803, 0.231, 21.721], [10.33, 7.33, 15.563], [2.959, 3.662, 17.879], [6.672, 2.085, 17.182], [0.078, 3.733, 23.113], [6.653, 8.859, 17.318], [2.667, 5.484, 22.008], [1.222, 5.485, 23.532], [9.334, 0.236, 21.523], [7.631, 5.211, 15.882], [4.081, 7.23, 21.524], [6.476, 1.979, 23.534], [4.15, 0.228, 19.45], [7.971, 9.353, 15.858], [0.827, 7.207, 19.046], [8.834, 0.228, 19.381], [8.056, 2.031, 19.997], [5.49, 3.901, 17.338], [2.939, 7.458, 17.757], [2.976, 1.008, 15.239], [0.078, 7.232, 23.105], [8.081, 8.88, 19.927], [1.55, 7.233, 21.713], [4.033, 8.981, 23.48], [7.917, 8.982, 22.0], [6.908, 5.403, 17.923], [7.901, 3.58, 17.995], [6.801, 7.232, 21.713], [1.225, 8.98, 23.53], [9.339, 7.298, 19.302], [9.282, 8.983, 23.476], [4.031, 5.485, 23.486], [10.04, 4.599, 15.006], [5.534, 6.965, 17.535], [0.864, 9.918, 16.153], [7.741, 0.669, 14.151], [4.475, 5.386, 14.383], [8.494, 3.67, 14.934], [3.751, 3.572, 15.732], [8.173, 2.12, 15.824], [9.339, 5.918, 16.168], [4.493, 0.029, 15.002], [2.241, 5.491, 16.135], [5.261, 1.826, 18.87], [0.583, 1.126, 14.074], [9.727, 9.032, 15.499], [1.1, 5.85, 14.252], [2.604, 0.279, 18.11], [8.272, 5.498, 19.807], [4.096, 7.068, 15.817], [1.091, 2.139, 16.448]]}, "structure_after_r2SCAN": {"cell_angstrom": [10.5, 10.5, 29.0], "elements": "O O Si O O O O Si Si O O Si O O O Si O O Si Si Si O O Si O O O Si O O Si Si O O O O O Si Si O O O Si Si O O Si O O Si O O O O O O O O O Si O Si Si O O O O Si Si O O Si Hf O O O Hf Hf O O O Hf O Hf O Hf Hf O O Hf Hf O O O O Hf O O O O Hf Hf O Hf Hf O O O O O O O O O Hf Hf Hf Hf O O O O O Hf O O Hf O O O O Hf O O O Hf Hf O O O Hf O O O O O Ca O Ga Ca O Ga Ga O O O Ga Ca O O Ca O", "tags": "100010111010110001101101111100110011101101010001000101011110010100001000112212121111212222222122211212122112112211121222122111111112122211221221111111111111111111", "positions_angstrom": [[9.816, 2.61, 11.049], [0.514, 7.755, 8.26], [7.578, 5.099, 6.299], [5.448, 2.96, 7.653], [0.058, -0.055, 11.39], [6.96, 9.418, 6.082], [9.494, 9.476, 13.567], [8.629, 3.452, 11.73], [2.533, 0.609, 9.671], [1.35, 4.02, 5.715], [1.676, 9.344, 13.116], [0.034, 3.964, 6.699], [1.159, 1.421, 9.79], [4.272, 9.568, 13.285], [3.249, 5.728, 5.945], [6.077, 6.374, 8.553], [7.47, 6.648, 5.725], [9.736, 6.234, 9.846], [10.018, 1.118, 10.372], [3.808, 7.034, 6.709], [5.825, 3.156, 10.949], [7.363, 3.632, 10.725], [5.039, 7.69, 5.88], [6.632, 7.572, 11.256], [0.595, 6.752, 12.0], [6.405, 9.159, 10.777], [5.841, 1.499, 10.841], [4.723, 5.482, 12.745], [6.71, 7.757, 7.986], [0.316, 5.029, 7.89], [6.818, 0.266, 10.141], [3.057, 9.46, 12.224], [4.504, 6.445, 8.083], [2.979, 3.756, 7.786], [8.104, 2.815, 13.135], [3.057, 0.166, 11.166], [9.243, 4.939, 12.107], [4.164, 3.02, 8.61], [9.515, 6.378, 11.417], [5.001, 9.107, 15.989], [4.05, 3.232, 5.462], [1.898, 6.113, 9.821], [5.555, 2.891, 6.047], [0.294, 10.185, 12.928], [9.461, 0.794, 8.893], [3.743, 1.508, 9.018], [9.966, 0.881, 7.363], [8.211, 0.594, 10.884], [0.534, 10.145, 7.051], [2.902, 4.169, 6.195], [2.411, 9.718, 8.79], [6.299, 6.453, 10.122], [6.595, 4.036, 5.535], [5.312, 4.013, 12.275], [0.008, 2.388, 7.087], [5.629, 6.857, 12.414], [7.95, 7.101, 17.511], [3.098, 5.673, 12.203], [2.958, 8.071, 11.353], [0.559, 6.25, 8.901], [9.084, 4.483, 6.133], [1.268, 0.754, 15.308], [1.488, 8.949, 7.705], [4.733, 3.779, 9.911], [8.576, 0.774, 6.553], [6.12, 1.372, 5.872], [6.996, 5.216, 7.834], [7.029, 0.372, 6.808], [2.159, 6.681, 11.309], [2.605, 8.134, 6.819], [6.599, 0.377, 8.432], [6.583, 7.89, 6.361], [1.498, 2.002, 18.168], [2.733, 8.819, 19.686], [6.393, 5.313, 23.316], [1.474, 0.065, 21.51], [4.274, 3.548, 19.082], [2.585, 8.812, 21.792], [10.198, 1.457, 18.816], [9.251, 3.563, 21.312], [0.703, 3.749, 18.889], [1.537, 5.364, 17.845], [9.896, 5.408, 17.685], [9.234, 3.448, 19.186], [3.951, 1.815, 23.281], [1.507, 8.808, 17.993], [-0.002, 0.061, 22.898], [4.004, 0.066, 21.316], [9.199, 1.814, 23.272], [2.588, 1.814, 21.801], [7.835, 5.312, 21.789], [9.198, 5.317, 23.268], [6.394, 8.808, 23.317], [10.064, 9.162, 18.369], [1.142, 1.813, 23.324], [5.25, 0.059, 22.901], [4.001, 3.562, 21.317], [7.251, 0.104, 17.801], [5.524, 1.373, 15.37], [6.72, 3.56, 21.51], [4.232, 7.045, 19.083], [5.248, 7.06, 22.895], [8.23, 7.35, 11.698], [5.249, 3.561, 22.902], [7.837, 1.812, 21.794], [5.417, 5.266, 19.322], [2.869, 1.869, 19.747], [1.471, 3.563, 21.511], [2.89, 5.374, 19.511], [5.211, 8.932, 18.875], [9.248, 7.061, 21.305], [6.721, 0.061, 21.507], [10.242, 7.177, 15.376], [2.875, 3.487, 17.655], [6.61, 1.925, 17.018], [-0.004, 3.562, 22.9], [6.596, 8.707, 17.154], [2.585, 5.314, 21.795], [1.141, 5.315, 23.318], [9.253, 0.066, 21.31], [7.525, 5.052, 15.717], [3.999, 7.06, 21.311], [6.394, 1.809, 23.321], [4.064, 0.059, 19.239], [7.869, 9.186, 15.652], [0.757, 7.055, 18.853], [8.761, 0.063, 19.18], [7.957, 1.865, 19.776], [5.422, 3.736, 17.202], [2.85, 7.323, 17.548], [2.862, 0.912, 15.08], [-0.004, 7.062, 22.892], [7.993, 8.713, 19.71], [1.468, 7.063, 21.5], [3.951, 8.81, 23.267], [7.835, 8.811, 21.787], [6.816, 5.245, 17.752], [7.854, 3.429, 17.77], [6.719, 7.062, 21.499], [1.143, 8.809, 23.317], [9.274, 7.135, 19.091], [9.2, 8.813, 23.262], [3.949, 5.315, 23.272], [9.954, 4.421, 14.944], [5.451, 6.822, 17.342], [0.776, 9.768, 15.95], [7.684, 0.558, 13.874], [4.504, 5.321, 14.318], [8.408, 3.508, 14.848], [3.785, 3.474, 15.541], [8.092, 1.906, 15.646], [9.218, 5.801, 16.007], [4.408, -0.033, 14.908], [2.182, 5.35, 15.944], [5.174, 1.65, 18.68], [0.494, 1.004, 13.886], [9.629, 8.875, 15.308], [0.993, 5.613, 14.098], [2.524, 0.118, 17.897], [8.172, 5.328, 19.603], [4.0, 7.036, 15.615], [0.901, 1.965, 16.288]]}, "run_times": ["melt and quench of 2 cells with the learned potential PET-MAD, 64 runs (162 atoms): 1,924 to 5,153 s each on 4 vCPUs (AMD EPYC, Intel Xeon).", "r²SCAN relaxation, 127 runs (162 atoms): 104 to 951 s each on 16 vCPUs (AMD EPYC, Intel Xeon).", "HSE06 single point, 4 runs (162 atoms): 453 to 1,264 s each on 16 vCPUs (AMD EPYC, Intel Xeon)."]}